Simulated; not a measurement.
{"formula": "La2Pt3AuAl4", "space_group": "P-4m2", "property": "plasma frequency and Fermi velocity", "method": {"name": "r²SCAN", "program": "The DFT code and BoltzTraP2 26.3.1", "known_error": "In our tests on 28 metals, its plasma frequencies missed the measured ones by 13% in the median and were mostly too high, most of all in the magnets Fe and FeSn, at 1.7 and 2.6 times the measured."}, "notes": ["BoltzTraP2 interpolated the bands from 660 irreducible k-points. The sums over the Fermi surface are at 300 K, without spin–orbit coupling. The plasma frequency is Drude's, unscreened. All electrons are taken to have one mean free path λ, which isn't calculated. Correlations that make electrons heavier are left out."], "values": {"plasma_frequency_eV": 4.46, "rms_fermi_velocity_1e5_m_per_s": 4.67, "resistivity_times_mean_free_path_1e-16_ohm_m2": 12.5, "lowest_plasma_frequency_eV": 2.98, "highest_plasma_frequency_eV": 5.04, "resistivity_times_mean_free_path_along_best_axis_1e-16_ohm_m2": 9.84, "resistivity_times_mean_free_path_along_worst_axis_1e-16_ohm_m2": 26.8}, "structure": {"cell": {"a": 4.393, "c": 10.293}, "sites": [["La", "2g", 0, 0.5, 0.2527], ["Pt", "1a", 0, 0, 0], ["Pt", "2g", 0, 0.5, 0.6289], ["Au", "1b", 0.5, 0.5, 0], ["Al", "1c", 0.5, 0.5, 0.5], ["Al", "1d", 0, 0, 0.5], ["Al", "2g", 0, 0.5, 0.8714]], "relaxed_in": "r²SCAN", "starting_structure": "a calculated one from the Alexandria database"}, "ground_state": {"method": "r²SCAN", "program": "dft", "energy_above_hull_meV_per_atom": 15, "magnetic_order": "none"}, "notes_on_the_results": {"notes": ["The plasma frequency is 5.04 eV in the ab plane and 2.98 along c, with a root mean square of 4.46. On their own k-mesh, these sums have 0.69 states per eV and atom at the Fermi level.", "The resistivity times λ is 9.84 × 10⁻¹⁶ Ω m² in the ab plane and 26.8 along c, with a harmonic mean of 12.5."]}, "run_times": {"this_property": ["r²SCAN single point with band energies (10 atoms, 256 k-points, bands at 50 k-points): 26 s on 4 vCPUs (AMD EPYC).", "r²SCAN single point with band energies, 6 runs (10 atoms, 256 k-points): from 12 s (bands at 115 k-points) to 26 s (bands at 660 k-points) on 16 vCPUs (AMD EPYC), summing to 1.9 min.", "BoltzTraP2, band interpolation and Boltzmann transport, 4 runs (10 atoms, 8 bands): from 4 s (50 irreducible k-points) to 7 s (660 irreducible k-points) on 4 vCPUs (AMD EPYC), summing to 23 s.", "Together these used 34 vCPU-minutes."]}}